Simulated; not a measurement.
{"formula": "CaScAs", "space_group": "P4/nmm", "property": "magnetic ground state among collinear orders", "method": {"name": "r²SCAN", "program": "dft", "known_error": "On metals with no moment on V to Ni or in an f shell in our tests, it told rightly whether a magnet has a net moment or is an antiferromagnet in 4 of 7, gave moments to 7 of 18 that have no magnetic order, and made weak magnets' moments several times too large. Its competing phases and elements may have used any of our builds. Put on one zero, their energies agreed within 0.13 meV per atom in nine of ten, but about one magnetic run in fifty ended in another state."}, "notes": ["The moments are spins alone, and a site's is that within a sphere whose radius is about 0.4 of its atom's shortest bond."], "caution": "Some of these results are doubtful; see the notes after them.", "structure": {"origin_choice": 2, "cell": {"a": 4.23, "c": 7.867}, "sites": [["Ca", "2c", 0.25, 0.25, 0.35], ["Sc", "2a", 0.75, 0.25, 0], ["As", "2c", 0.25, 0.25, 0.7475]], "relaxed_in": "r²SCAN", "starting_structure": "a calculated one from the Alexandria database"}, "values": {"magnetic_order": "antiferromagnetic", "kind_of_order_is_decided_in_this_method": true, "net_moment_μB_per_formula_unit": 0.0, "site_moments_μB": {"Sc": [0.34, -0.34]}, "list_of_orders": [{"order": "spins opposed in half of the Sc–Sc pairs at 2.99 Å and none at 7.85 Å", "energy_meV_per_magnetic_atom": -1.4}, {"order": "spins opposed in half of the Sc–Sc pairs at 2.99 Å and half at 7.85 Å", "energy_meV_per_magnetic_atom": -0.9}, {"order": "the ground state's order (spins opposed in half of the Sc–Sc pairs at 2.99 Å and all at 7.85 Å)", "energy_meV_per_magnetic_atom": -0.9}, {"order": "spins opposed in none of the Sc–Sc pairs at 2.99 Å and all at 7.85 Å", "energy_meV_per_magnetic_atom": -0.3}, {"order": "parallel spins", "energy_meV_per_magnetic_atom": 0}]}, "ground_state": {"method": "r²SCAN", "program": "dft", "energy_above_hull_meV_per_atom": 58}, "notes_on_the_results": {"notes": ["By their coarse meshes of k-points, the list's energies can be several meV off.", "Spins are opposed in half of the Sc–Sc pairs at 2.99 Å and in all at 4.23 Å. The spins form alternating (111) layers, 2.8 Å apart. DFT often gives a metal weak moments that the real one lacks, so this one's may not be real.", "This is the lowest state found from 11 collinear starts. The list's distances and energies, per Sc, are from rougher runs with fewer k-points, on the structure relaxed from parallel spins. With the two compared states relaxed and with the full k-points, this state lies 9.7 meV per Sc below parallel spins. The order that is lowest in the list ends 0.3 meV per Sc above this one. The list leaves out further states, from +0.5 up.", "In its magnetic order, a distortion strains the crystal by up to 1.1%, which is averaged out in the structure that is given."]}}